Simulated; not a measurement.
{"material": "amorphous SiO₂/largely crystalline HfO₂ with an oxide layer of 50% Sr and 50% V", "family": "dipole layers between amorphous silica and largely crystalline hafnia", "design": {"dopant": "V", "codopant": "Sr", "share": 50}, "added_cations_1e14_per_cm2": {"Sr": 3.63, "V": 3.63}, "method": "Learned potentials made this structure. NEP89 quenched the two films, and PET-MAD relaxed them, and then, with every mass set to 25 u, melted the middle of the stack at 5000 K, held it at 3200 K for 4.5 ps, cooled it to 1400 K in 9 ps and then to 100 K, and relaxed it. r²SCAN at 500 eV (PAW, Γ point, dipole correction) then relaxed it for up to 12 steps, towards 0.12 eV/Å. Atoms tagged 0 stayed where the potentials put them, and those tagged 2 moved as one body. The undoped stacks' and crystalline oxides' values were calculated beforehand in the DFT code, with the same PAW files. A threshold shift is the vacuum step of a blank, which is the same stack with a layer of HfO₂, less this stack's.", "check_against_measurements": "This method missed its check: for six elements, differences between mean shifts were 0.32 V off, where 0.25 was allowed and predicting no change gives 0.44. That supports a large change's direction, and not its size. The other quantities are unchecked. Measured with Sr alone, in other stacks: the most negative of five caps of unknown dose (Kirsch et al., Applied Physics Letters, 2008), whose shifts were 0.25 to 0.6 V in size (Sivasubramani et al., VLSI Symposium 2007). No measured shift was compared for V.", "limits": "There is no silicon channel, gate metal or fixed charge, and the layer was put at the interface by hand. The potentials have no explicit long-range electrostatics. PET-MAD's energies favour large dipoles more than r²SCAN's do, so it probably exaggerates differences between layers. The slab's free faces can set its gap. The melt's height is fixed by an assumed volume for each oxide, which the added thickness mostly repeats.", "note": "This is one small glass. Its step scatters from glass to glass by 0.6 to 1.2 V, depending on the layer, so only the mean of many is a prediction. A state's shares are as the DFT code divides it among the atoms, and another division would give other shares.", "zero_of_the_shifts": "The blank only adds HfO₂ to HfO₂, which should shift nothing, yet its vacuum step lies 0.26 ± 0.05 V from that of the stack with no layer, for an unknown cause. So the zero of these shifts is unsure by about that much, and those from the blank were mostly more negative than the measured ones.", "threshold_shift_of_all_cells_V": {"mean": -0.648, "standard_error": 0.08, "cells": 126, "mean_from_the_stack_with_no_layer": -0.387}, "r2SCAN": {"vacuum_step_hafnia_less_silica_eV": -1.963, "slab_gap_eV": 2.132, "highest_filled_state_shares": {"O": 0.94, "Si": 0.04, "Hf": 0.0, "V": 0.01, "Sr": 0.01}, "lowest_empty_state_shares": {"O": 0.29, "Si": 0.0, "Hf": 0.04, "V": 0.66, "Sr": 0.0}, "threshold_shift_V": 0.267, "largest_force_left_eV_per_angstrom": 0.108, "dopants": {"Sr": {"effective_coordination_number": 5.77, "oxygen_bond_angstrom": 2.544, "share_of_its_oxygens_on_Si": 0.5, "share_of_its_oxygens_on_Hf": 0.45}, "V": {"effective_coordination_number": 3.76, "oxygen_bond_angstrom": 1.703, "share_of_its_oxygens_on_Si": 0.31, "share_of_its_oxygens_on_Hf": 0.5}}, "Si_O_Si_bridges": 42, "oxygens_on_one_Si": 13, "O_O_bonds": 0}, "structure_from_the_learned_potentials": {"cell_angstrom": [10.5, 10.5, 30.0], "elements": "O O O O O Si Si O O O O O O O Si O O Si O O O Si Si Si Si O O Si O O O Si O Si O O O O O O O Si O O O Si O Si O O Si Si O O Si O Si O O Si Si O O O Si O Si O O Si O Si O O O O Hf Hf O Hf Hf O O O O O O O O Hf O O Hf Hf O Hf O Hf Hf O O O Hf O Hf Hf O Hf O Hf O O O O Hf O Hf Hf O Hf O Hf O Hf O O O O O O O O O O O O O O O Hf Hf Hf O O V O V O O O V O O O O O Sr V O O Sr Sr Sr O O O", "tags": "0001000011000001111000010111010011111001001001101011111011010011100111102112122122111112222121222111112112221121221212221112111222121122212121121111111111111111111111", "positions_angstrom": [[8.595, 2.858, 5.423], [7.49, 2.323, 7.734], [4.572, 2.184, 8.018], [3.214, 5.591, 10.364], [8.938, 7.068, 8.675], [7.246, 3.088, 6.325], [4.482, 1.883, 6.429], [7.182, 4.684, 6.607], [7.545, 9.975, 13.672], [5.669, 8.092, 12.888], [0.291, 10.341, 8.088], [3.583, 8.041, 5.972], [9.866, 8.601, 6.382], [5.073, 6.066, 6.536], [10.054, 2.414, 6.026], [0.346, 1.4, 12.722], [7.226, 3.643, 12.708], [4.402, 2.052, 9.625], [4.407, 0.388, 9.976], [5.875, 2.416, 5.745], [7.478, 7.368, 6.573], [3.532, 6.531, 6.576], [8.811, 2.454, 8.656], [2.93, 7.054, 11.022], [6.568, 6.095, 7.11], [9.03, 3.609, 9.717], [2.034, 10.016, 10.556], [1.928, 2.279, 15.399], [2.935, 6.519, 8.096], [1.426, 3.259, 14.203], [10.207, 0.818, 5.688], [3.209, 9.513, 6.559], [2.569, 9.492, 13.962], [0.88, 8.888, 11.024], [0.767, 8.666, 12.591], [5.063, 10.333, 14.162], [8.939, 1.112, 9.555], [2.65, 5.409, 5.762], [6.499, 6.269, 8.731], [7.172, 4.14, 15.66], [4.184, 0.282, 6.184], [2.167, 3.931, 6.303], [0.78, 5.162, 9.666], [8.343, 9.506, 8.2], [10.048, 2.59, 7.636], [7.818, 6.594, 9.749], [2.682, 2.869, 16.732], [9.527, 10.202, 9.098], [8.812, 5.738, 10.742], [0.786, 3.398, 5.6], [0.115, 2.902, 13.172], [3.614, 10.271, 14.933], [9.964, 9.34, 10.386], [3.948, 8.244, 10.486], [2.148, 7.86, 13.906], [2.064, 4.099, 7.937], [3.425, 9.603, 9.739], [10.494, 4.036, 11.967], [1.741, 9.798, 5.964], [10.009, 4.642, 10.502], [8.673, 8.107, 7.406], [3.147, 9.31, 8.162], [1.49, 7.536, 10.381], [5.591, 5.554, 11.853], [6.508, 6.864, 12.245], [3.262, 2.797, 5.898], [2.335, 5.307, 9.008], [7.105, 7.509, 10.869], [3.096, 2.65, 10.253], [6.22, 9.162, 13.956], [5.717, 2.799, 10.364], [0.245, 10.005, 6.498], [3.905, 2.739, 24.51], [5.367, 2.606, 20.983], [1.786, 6.311, 17.349], [1.464, 2.738, 24.57], [9.191, 0.952, 20.402], [2.613, 4.488, 24.145], [9.113, 7.987, 22.556], [3.151, 7.882, 16.928], [0.024, 6.237, 23.046], [9.154, 9.743, 24.506], [4.826, 6.135, 20.773], [7.259, 6.621, 17.432], [8.914, 8.372, 16.124], [4.689, 1.276, 18.698], [3.2, 3.338, 19.837], [9.153, 2.742, 24.509], [6.712, 2.74, 24.563], [2.612, 0.988, 24.144], [6.393, 0.99, 22.745], [7.129, 4.244, 19.297], [7.859, 4.489, 24.137], [0.99, 9.347, 19.124], [1.463, 9.736, 24.569], [0.026, 2.739, 23.04], [9.116, 0.996, 22.552], [8.352, 4.849, 14.311], [3.587, 1.477, 20.44], [7.567, 1.488, 19.456], [0.674, 1.377, 15.95], [9.942, 7.936, 18.718], [2.612, 7.986, 24.146], [4.535, 7.846, 18.411], [0.103, 7.114, 16.679], [5.274, 6.24, 23.036], [6.388, 4.49, 22.746], [7.86, 7.989, 24.138], [4.949, 9.828, 20.73], [6.371, 10.478, 19.315], [3.865, 0.99, 22.558], [6.956, 9.437, 17.778], [6.712, 6.24, 24.562], [3.906, 9.742, 24.516], [8.043, 4.696, 17.434], [3.864, 7.994, 22.559], [8.933, 7.886, 20.47], [7.862, 0.99, 24.136], [1.141, 0.989, 22.754], [0.028, 9.737, 23.039], [2.237, 0.28, 19.769], [8.791, 4.742, 20.481], [2.184, 7.863, 19.879], [5.275, 2.739, 23.037], [7.618, 6.402, 13.333], [10.279, 6.202, 20.972], [9.928, 2.801, 20.816], [1.139, 4.49, 22.759], [1.465, 6.237, 24.577], [3.908, 6.24, 24.513], [10.344, 9.688, 20.885], [6.713, 9.74, 24.564], [9.369, 5.572, 15.956], [7.691, 6.413, 20.631], [9.11, 4.496, 22.554], [3.861, 4.494, 22.556], [9.154, 6.239, 24.517], [5.262, 2.07, 16.256], [1.141, 7.984, 22.757], [4.077, 7.96, 20.3], [5.274, 9.741, 23.04], [5.169, 4.292, 19.979], [1.354, 8.865, 17.206], [6.39, 7.991, 22.747], [9.728, 1.374, 17.008], [9.615, 5.057, 18.69], [5.751, 3.758, 11.886], [4.736, 2.96, 12.897], [2.766, 7.01, 12.627], [3.287, 7.368, 15.065], [7.355, 8.153, 16.704], [6.261, 8.3, 15.381], [4.922, 4.076, 17.948], [10.111, 0.513, 18.56], [3.029, 1.295, 14.728], [9.323, 3.102, 14.124], [6.87, 1.797, 14.397], [4.31, 2.564, 17.438], [7.797, 9.614, 20.438], [8.588, 0.654, 16.094], [2.725, 1.355, 12.16], [9.936, 9.897, 14.109], [1.491, 5.209, 19.469], [3.745, 9.797, 16.433], [9.163, 2.89, 17.336], [0.784, 7.545, 14.826]]}, "structure_after_r2SCAN": {"cell_angstrom": [10.5, 10.5, 30.0], "elements": "O O O O O Si Si O O O O O O O Si O O Si O O O Si Si Si Si O O Si O O O Si O Si O O O O O O O Si O O O Si O Si O O Si Si O O Si O Si O O Si Si O O O Si O Si O O Si O Si O O O O Hf Hf O Hf Hf O O O O O O O O Hf O O Hf Hf O Hf O Hf Hf O O O Hf O Hf Hf O Hf O Hf O O O O Hf O Hf Hf O Hf O Hf O Hf O O O O O O O O O O O O O O O Hf Hf Hf O O V O V O O O V O O O O O Sr V O O Sr Sr Sr O O O", "tags": "0001000011000001111000010111010011111001001001101011111011010011100111102112122122111112222121222111112112221121221212221112111222121122212121121111111111111111111111", "positions_angstrom": [[8.595, 2.858, 5.423], [7.49, 2.323, 7.734], [4.572, 2.184, 8.018], [3.15, 5.624, 10.402], [8.938, 7.068, 8.675], [7.246, 3.088, 6.325], [4.482, 1.883, 6.429], [7.182, 4.684, 6.607], [7.38, 10.397, 13.498], [5.554, 8.517, 12.659], [0.291, 10.341, 8.088], [3.583, 8.041, 5.972], [9.866, 8.601, 6.382], [5.073, 6.066, 6.536], [10.054, 2.414, 6.026], [0.172, 1.649, 12.771], [7.03, 4.025, 12.606], [4.348, 2.134, 9.608], [4.362, 0.477, 10.001], [5.875, 2.416, 5.745], [7.478, 7.368, 6.573], [3.532, 6.531, 6.576], [8.811, 2.454, 8.656], [2.902, 7.117, 11.029], [6.568, 6.095, 7.11], [9.0, 3.665, 9.667], [2.004, 10.073, 10.526], [1.753, 2.639, 15.298], [2.935, 6.519, 8.096], [1.247, 3.624, 14.123], [10.207, 0.818, 5.688], [3.209, 9.513, 6.559], [2.463, 9.807, 13.818], [0.869, 8.943, 10.988], [0.724, 8.794, 12.567], [4.888, 10.739, 14.002], [8.958, 1.124, 9.565], [2.65, 5.409, 5.762], [6.499, 6.269, 8.731], [6.952, 4.568, 15.51], [4.184, 0.282, 6.184], [2.167, 3.931, 6.303], [0.734, 5.253, 9.578], [8.343, 9.506, 8.2], [10.048, 2.59, 7.636], [7.785, 6.669, 9.731], [2.475, 3.319, 16.594], [9.527, 10.202, 9.098], [8.733, 5.798, 10.74], [0.786, 3.398, 5.6], [-0.042, 3.183, 13.135], [3.453, 10.636, 14.8], [9.931, 9.362, 10.404], [3.918, 8.291, 10.456], [1.978, 8.168, 13.797], [2.064, 4.099, 7.937], [3.417, 9.666, 9.726], [10.476, 4.203, 11.863], [1.741, 9.798, 5.964], [9.956, 4.746, 10.41], [8.673, 8.107, 7.406], [3.147, 9.31, 8.162], [1.459, 7.584, 10.374], [5.44, 5.931, 11.749], [6.379, 7.232, 12.108], [3.262, 2.797, 5.898], [2.335, 5.307, 9.008], [7.11, 7.729, 10.74], [3.005, 2.744, 10.148], [6.053, 9.582, 13.755], [5.588, 2.999, 10.349], [0.245, 10.005, 6.498], [3.538, 3.281, 24.348], [5.061, 3.148, 20.824], [1.523, 6.777, 17.317], [1.096, 3.28, 24.408], [8.845, 1.475, 20.225], [2.246, 5.03, 23.983], [8.746, 8.529, 22.394], [2.887, 8.317, 16.836], [-0.343, 6.779, 22.884], [8.786, 10.284, 24.344], [4.477, 6.652, 20.62], [7.011, 7.114, 17.284], [8.701, 8.827, 15.968], [4.418, 1.78, 18.518], [2.938, 3.861, 19.641], [8.786, 3.284, 24.347], [6.344, 3.282, 24.401], [2.245, 1.529, 23.982], [6.026, 1.532, 22.583], [6.862, 4.745, 19.154], [7.492, 5.031, 23.975], [0.688, 9.884, 18.949], [1.096, 10.278, 24.407], [-0.341, 3.281, 22.878], [8.748, 1.538, 22.39], [8.164, 5.24, 14.182], [3.303, 1.989, 20.252], [7.234, 1.981, 19.248], [0.492, 1.773, 15.88], [9.65, 8.461, 18.567], [2.245, 8.528, 23.984], [4.29, 8.344, 18.307], [-0.156, 7.54, 16.608], [4.907, 6.782, 22.874], [6.021, 5.032, 22.584], [7.492, 8.53, 23.976], [4.618, 10.392, 20.554], [6.065, 10.953, 19.103], [3.498, 1.532, 22.396], [6.696, 9.939, 17.558], [6.345, 6.782, 24.4], [3.538, 10.284, 24.354], [7.76, 5.176, 17.273], [3.497, 8.536, 22.397], [8.619, 8.422, 20.303], [7.495, 1.532, 23.974], [0.774, 1.53, 22.592], [-0.339, 10.279, 22.877], [1.908, 0.851, 19.585], [8.492, 5.276, 20.308], [1.893, 8.432, 19.739], [4.908, 3.281, 22.875], [7.459, 6.821, 13.241], [9.956, 6.747, 20.816], [9.591, 3.325, 20.661], [0.772, 5.032, 22.597], [1.098, 6.779, 24.415], [3.541, 6.782, 24.351], [10.015, 10.221, 20.723], [6.346, 10.282, 24.402], [9.118, 6.017, 15.823], [7.38, 6.952, 20.447], [8.743, 5.037, 22.392], [3.494, 5.035, 22.394], [8.786, 6.781, 24.355], [5.044, 2.568, 16.076], [0.774, 8.526, 22.595], [3.771, 8.498, 20.163], [4.907, 10.282, 22.878], [4.885, 4.822, 19.809], [1.103, 9.347, 17.068], [6.023, 8.532, 22.585], [9.491, 1.866, 16.838], [9.339, 5.583, 18.525], [5.56, 4.109, 11.777], [4.538, 3.373, 12.81], [2.7, 7.196, 12.629], [3.103, 7.737, 15.02], [7.129, 8.629, 16.528], [6.072, 8.717, 15.176], [4.705, 4.594, 17.774], [9.793, 1.024, 18.408], [2.833, 1.645, 14.618], [9.143, 3.487, 14.022], [6.686, 2.195, 14.26], [4.106, 3.071, 17.265], [7.464, 10.136, 20.27], [8.368, 1.131, 15.915], [2.505, 1.556, 12.059], [9.744, 10.171, 13.965], [1.221, 5.706, 19.412], [3.565, 10.199, 16.311], [8.946, 3.389, 17.165], [0.629, 7.896, 14.795]]}, "run_times": ["melt and quench of 2 cells with the learned potential PET-MAD, 64 runs (166 atoms): 2,007 to 5,670 s each on 4 vCPUs (AMD EPYC, Intel Xeon).", "r²SCAN relaxation, 128 runs (166 atoms): 115 to 1,144 s each on 16 vCPUs (AMD EPYC, Intel Xeon).", "HSE06 single point, 4 runs (166 atoms): 723 to 1,045 s each on 16 vCPUs (AMD EPYC, Intel Xeon)."]}